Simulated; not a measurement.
{"formula": "Ba2YSbO6", "space_group": "Fm-3m", "property": "point defect", "of": {"defect": "Mg on Y's site"}, "method": {"name": "HSE06 supercell at one k-point, with the atoms held where r²SCAN left them after a search in PBEsol, and corrected for its size", "program": "VASP 6.6.1, with our DFT code for the band gap and the permittivities, and pydefect 0.10.1 for the correction", "known_error": "Only two deep acceptors' levels were checked, which were 0.06 and 0.13 eV deeper than measured; it binds localised holes less deeply than our study in r²SCAN, by up to 2 eV in the widest gaps."}, "notes": ["VASP then ran HSE06 on four of the defect's structures and on the perfect cell, with the atoms held. Those are the states that were stable in r²SCAN or might become so, and the hybrid hasn't tested any other charge. The valence-band top is the perfect cell's highest level, moved by r²SCAN's step from its k-point to the true top, and the gap of 5.7 eV is HSE06's by our DFT code. These values leave out spin–orbit coupling, which hardly changes the ground state's gap.", "This Mg has no valence electron left to give once the defect's charge is −1, so at +1 the further holes are on the host's atoms, some of which may have formed a new bond. Only the nearest neighbours are listed, so longer bonds may be left out.", "The remaining notes are on the crystal's structure and ground state.", "The gap in r²SCAN is typically 20 to 30% too narrow, by our tests."], "caution": "Some of these results are doubtful; see the notes after them.", "structure": {"cell": {"a": 8.434}, "sites": [["Ba", "8c", 0.25, 0.25, 0.25], ["Y", "4a", 0, 0, 0], ["Sb", "4b", 0.5, 0.5, 0.5], ["O", "24e", 0.2639, 0, 0]], "relaxed_in": "r²SCAN", "starting_structure": "a calculated one from the Materials Project"}, "values": {"host_band_gap_eV": 5.72, "stable_charges": null, "transition_levels": [{"charges": "+2/+1", "above_valence_band_eV": null, "below_conduction_band_eV": null}, {"charges": "+1/-1", "above_valence_band_eV": null, "below_conduction_band_eV": null}]}, "ground_state": {"method": "r²SCAN", "program": "our DFT code", "energy_above_hull_meV_per_atom": 0, "magnetic_order": "none"}, "notes_on_the_results": {"notes": ["Charges from +3 to −1 were calculated, in a supercell of 60 atoms whose images lie 10.3 Å apart. There, at one mean-value k-point, away from Γ, VASP relaxed 14 defect structures with PBEsol, and then, with r²SCAN, the best at each charge that the defect held. A relaxation stops, often at its first step in the second functional, once it is predicted to gain under 4 meV more in the first or 8 meV in the second, and that gain is counted. One that runs out of steps may have up to 50 meV left. The size correction (after Kumagai and Oba) uses a static permittivity of 22.", "The study in r²SCAN has these doubts. The closed shell at a charge of +1 came out unstable beside a stable open one, from whose structure it wasn't started. So a lower form or spin of it may have been missed, and its energy and levels aren't settled. By this method a hole also traps itself in the perfect crystal, by 0.37 eV, so no more than the rest of its depth binds it to the defect. The hybrid ran only on its structures, so a level beside a charge of +1 isn't settled here either.", "As the Fermi level rises through the gap, the defect's charge seems to go from +2 to +1, then −1. (+2/+1) isn't settled, and came out 0.66 eV above the valence-band top and 5.06 eV below the conduction-band bottom. (+1/−1) isn't settled: at a charge of 0, the study in r²SCAN, with self-interaction taken out, traps its hole, and the hybrid binds it less than that study does, and by under 0.6 eV if at all, on a structure from that study. Whatever that state's energy, the charges +1 and −1 cross 0.69 eV above the valence-band top and 5.03 eV below the conduction-band bottom, so the acceptor level is at least that deep. The charge of +1 may not be stable at all, since the state at a charge of 0 may lie lower.", "Counting from the valence-band top, the study from r²SCAN's energies, in the same gap, has (+2/0) unsettled at 0.59 eV; (0/−1) at 0.84 eV. That study's energy at a charge of 0 isn't plain r²SCAN's, whose self-interaction tends to spread a carrier. The trapped hole's energy is taken from its orbital, as calculated in the same structure without that carrier. Not all of that study's levels are settled.", "At a charge of −1, it has 6 O at 2.18 Å, where Y had 6 O at 2.23 Å. At a charge of +1, it has 6 O at 1.99 to 2.28 Å, where Y had 6 O at 2.23 Å, and lies 0.3 Å off the site, and one O atom has moved 1.6 Å off its site. At a charge of +2, with one unpaired electron and 79% of the atoms' spin on two O, it has 6 O at 1.92 to 2.36 Å, where Y had 6 O at 2.23 Å, and lies 0.4 Å off the site, and one O atom has moved 1.7 Å off its site.", "At a charge of +2, HSE06 leaves a force of 2.4 eV/Å, net of any in the perfect cell, on an atom, so that state might gain up to some tenths of an eV by relaxing. With self-interaction taken out, the study in r²SCAN traps a hole 0.84 eV from the valence-band top, at a charge of 0. Methods can differ by half an eV or more on such a carrier, even on one structure.", "These further numbers aren't settled. A state at a charge of 0 isn't counted, since a carrier is bound less than in r²SCAN with its self-interaction taken out. If it is counted, then by HSE06's own states, at +2, +1, 0 and −1, the metastable (0/−1) lies 0.47 eV above the valence-band top.", "HSE06 often makes so wide a gap too narrow, by a few tenths of an eV or, in the widest, by over 2 eV, so levels may lie further from one edge or both than is given, and one just inside the true gap may be missed."]}, "run_times": {"this_property": ["Our DFT code, HSE06 single point with band energies (10 atoms, 4×4×4 k-mesh, bands at 1 k-point): 16 s on 16 vCPUs (AMD EPYC).", "Our DFT code, r²SCAN single point with band energies (10 atoms, 5×5×5 k-mesh, bands at 4 k-points): 8 s on 4 vCPUs (Intel Xeon).", "Our DFT code, r²SCAN DFPT Γ-point phonons, permittivity and Born charges with their ground state (10 atoms, 4×4×4 k-mesh, further k-points of its own for the field's response): 40 s on 4 vCPUs (AMD EPYC).", "pydefect, finite-size charge corrections, 22 runs: 1 to 3 s each on 4 vCPUs, summing to 47 s.", "Its runs, timed or not, include those on the perfect crystal, and the semilocal search for the defect's structures."]}}